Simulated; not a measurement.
{"formula": "Ca2Pt4CuP3", "space_group": "P-4m2", "property": "Bader charges", "method": {"name": "r²SCAN, with Bader's analysis of the density", "program": "our DFT code", "known_error": "In our tests on over 100 crystals, our DFT code's and VASP's mean charges of an element differed by 0.01 e in the median, and by about 0.3 e at most, in perchlorates, where our DFT code's match a calculation with all the electrons."}, "notes": ["Sites are numbered by element in the order of the structure's list, and are given only where an element's atoms differ by 0.05 e or more.", "A Bader charge is not an oxidation state: in a salt it's usually smaller, and in an alloy it also counts how the atoms share the space.", "Our own script averages the atoms' charges, and gives any maximum of the density on a bond between two like atoms of a non-metal or metalloid to those atoms.", "Electrons between the atoms, as in an electride, count as an atom's unless the density has a maximum there.", "The values leave out spin–orbit coupling."], "structure": {"cell": {"a": 4.22, "c": 9.594}, "sites": [["Ca", "2g", 0, 0.5, 0.2559], ["Pt", "1a", 0, 0, 0], ["Pt", "1b", 0.5, 0.5, 0], ["Pt", "2g", 0, 0.5, 0.6292], ["Cu", "1c", 0.5, 0.5, 0.5], ["P", "1d", 0, 0, 0.5], ["P", "2g", 0, 0.5, 0.8684]], "relaxed_in": "r²SCAN", "starting_structure": "a calculated one from the Alexandria database"}, "values": {"mean_charges_e": {"Ca": 1.45, "Pt": -0.67, "Cu": 0.19, "P": -0.14}, "charges_of_unlike_sites_e": {"Pt1": -0.49, "Pt2": -0.49, "Pt3": -0.84, "P1": -0.27, "P2": -0.08}, "mean_basin_volumes_Å3": {"Ca": 12.8, "Pt": 21.2, "Cu": 12.6, "P": 16.0}}, "ground_state": {"method": "r²SCAN", "program": "our DFT code", "energy_above_hull_meV_per_atom": 119, "magnetic_order": "none"}, "run_times": {"this_property": ["Our DFT code, r²SCAN single point with Bader charges (10 atoms, 576 k-points): 85 s on 4 vCPUs (Intel Xeon)."]}}